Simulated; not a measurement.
{"formula": "Y3CoAu", "space_group": "C2/m", "property": "a calculation that gave no result", "of": {"calculation": "a calculation of field gradients", "settings": {"element": "Au", "spin_orbit": false}}, "method": {"name": "a calculation of field gradients, for the crystal as relaxed in r²SCAN", "program": "dft"}, "notes": ["The remaining notes are on the crystal's structure and ground state.", "r²SCAN puts the magnetic metals Cr, Fe and Co too low in energy beside many of their compounds, so one that has been made can seem unstable, most of all where that element is among its competing phases.", "r²SCAN can give a metal moments that are too large, or that the real one lacks, and can choose the wrong order."], "caution": "The crystal's structure or ground state is in some doubt; see the notes after the results.", "structure": {"cell": {"a": 10.069, "b": 6.351, "c": 8.438, "beta": 116.17}, "sites": [["Y", "4i", 0.0193, 0, 0.2215], ["Y", "4i", 0.2909, 0, 0.665], ["Y", "4i", 0.3199, 0, 0.1433], ["Co", "4g", 0, 0.3215, 0], ["Au", "4h", 0, 0.2741, 0.5]], "relaxed_in": "r²SCAN", "starting_structure": "a calculated one from the Alexandria database"}, "ground_state": {"method": "r²SCAN", "program": "dft", "energy_above_hull_meV_per_atom": 127, "magnetic_order": "antiferromagnetic", "kind_of_order_is_decided_in_this_method": false}, "notes_on_the_results": {"notes": ["The electrons settled in another state when they were calculated again.", "The remaining notes are on the crystal's structure and ground state.", "The magnetic order is undecided, since the lowest states are too close to rank with confidence."]}, "run_times": {"this_calculation": ["r²SCAN single point with electric field gradients, 3 runs (20 atoms, 400 k-points, spin-polarised, 800 eV cutoff): 26 to 33 min each on 16 vCPUs (AMD EPYC), summing to 87 min."]}}